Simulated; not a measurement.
{"formula": "LaPt2CuGa2", "space_group": "Cmmm", "property": "optical response and colour of a metal", "method": {"name": "r²SCAN", "program": "dft", "known_error": "In our tests on 21 metals, its reflectance near 633 nm missed the measured one by 4 percentage points in the median, but by 19 to 28 in copper, TiN and AuAl₂, and in an earlier test by 38 in VN."}, "notes": ["The spectrum is that of independent particles, without local fields or spin–orbit coupling. The free electrons' damping isn't calculated, but taken as 0.1 eV. The transitions between bands are smeared by 0.1 eV, and their lifetimes, which would smooth peaks and dips, are left out.", "A reflectance is a flat surface's at normal incidence, and the colour is that of its mirror reflection in daylight. They and ε are means over polarisations. The film is free-standing and has that mean ε, and the sunlight is AM1.5G. The sphere is far smaller than the wavelength, and a value for a range is a mean over photon energy.", "r²SCAN misplaces the f levels of La, so the transitions from or to them are unreliable.", "The lowest plasmon is taken as the first energy at which ε₁ rises through zero with an ε₂ under 2, or under 5 if that zero is sharp. The strongest peak of energy loss can lie far higher. Over 8 eV ε₁ often grazes zero, so the plasmon can be many eV wide, and another zero could have counted. Its energy hasn't been tested against measurement."], "structure": {"cell": {"a": 5.654, "b": 9.459, "c": 3.981}, "sites": [["La", "2a", 0, 0, 0], ["Pt", "4f", 0.25, 0.25, 0.5], ["Cu", "2c", 0.5, 0, 0.5], ["Ga", "4i", 0, 0.3421, 0]], "relaxed_in": "r²SCAN", "starting_structure": "a calculated one from the Open Quantum Materials Database"}, "values": {"unscreened_plasma_energy_of_free_electrons_eV": 5.2, "least_unscreened_plasma_energy_over_polarisations_eV": 3.84, "polarisation_of_plasmon_and_onset": "along c", "lowest_plasmon_eV": 13.92, "interband_onset_eV": null, "reflectance_percent": {"450 nm": 45, "550 nm": 54, "633 nm": 57, "650 nm": 58}, "permittivity_at_633_nm": {"ε1": -4.7, "ε2": 12}, "interband_ε2": {"0.5 eV": 80, "0.75 eV": 45, "1 eV": 31, "1.25 eV": 18, "1.5 eV": 14, "2 eV": 11, "3 eV": 7.6, "5 eV": 9.6}, "plasmonic_quality_−ε1/ε2_at_633_nm": 0.39, "colour_CIELAB": {"L*": 78, "a*": 0, "b*": 9, "C*": 9}, "sunlight_absorbed_by_an_opaque_piece_percent": 38, "daylight_through_a_10_nm_film_percent": 38, "width_of_hyperbolic_range_eV": 0.0, "absorption_of_a_small_sphere_in_water_um2_per_um3": {"400 to 700 nm": 23, "700 to 1350 nm": 6.0}, "mean_interband_ε2_from_800_to_2500_nm": 34}, "ground_state": {"method": "r²SCAN", "program": "dft", "energy_above_hull_meV_per_atom": 90, "magnetic_order": "none"}, "notes_on_the_results": {"notes": ["The free electrons' plasma energy is 5.20 eV (3.8 along a, 4.8 along b and 6.6 along c). The plasmon is given for light polarised along c, where the crystal conducts best. That polarisation's ε₁ first rises through zero at 3.09 eV, but with an ε₂ of 5.8 that is too damped to count as a plasmon. The lowest zero that is sharp, or has little loss, is the plasmon at 13.92 eV.", "Up to 8 eV, the mean ε₂ of the transitions between bands has a local peak of 10 at 4.5 eV. For light polarised along c, the ε₂ of the transitions between bands is already over 1 at 0.3 eV, the lowest energy that is looked at, so no onset is given. A clear window, in which it stays under 1 just above the plasmon, is looked for only where the plasmon lies under 5 eV.", "At 633 nm, by axis, ε is 2.1 + 15i along a, −1.4 + 11i along b and −15 + 9.4i along c. Depending on the polarisation, it reflects 47% along a, 47% along b and 77% along c, a contrast of 31 points by the unrounded values.", "The absorption of a small sphere of it in water has no strong, clear peak between 0.5 and 5 eV, but rises to 49 μm² per μm³ by 5 eV. The sphere's plasmon needs ε₁ near −3.5 and a small ε₂.", "From 1.58 eV to 3.21 eV, ε₁ is negative for one polarisation and positive for another, and that is the widest of several such stretches. But to count as hyperbolic it has to be larger in size than ε₂ in both, and no such range is 0.05 eV wide. Within that stretch it comes nearest at 2.96 eV, where ε is −4.3 + 11i along a, 3.7 + 7.8i along b and −1.2 + 5.5i along c."]}, "run_times": {"this_property": ["r²SCAN single point with independent-particle optics (6 atoms, 576 k-points, 144-point k-mesh for the optics, 102 bands, k·p interpolation between the k-points): 62 s on 4 vCPUs (AMD EPYC)."]}}